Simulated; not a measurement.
{"formula": "CdP2", "space_group": "Pna2_1", "property": "point defect", "of": {"defect": "As on P's site", "site": ["P", "4a", 0.12, 0.4409, 0.3456]}, "method": {"name": "HSE06 supercell at one k-point, with the atoms held where r²SCAN left them after a search in PBEsol, and corrected for its size", "program": "VASP 6.6.1, with our DFT code for the band gap and the permittivities, and pydefect 0.10.1 for the correction", "known_error": "This sort of defect wasn't checked systematically, but donors' levels deeper than 0.1 eV were 0.3 eV from measured ones on average, and anion vacancies' 0.5 eV."}, "notes": ["VASP then ran HSE06 on one of the defect's structures and on the perfect cell, with the atoms held. Those are the states that were stable in r²SCAN or might become so, and the hybrid hasn't tested any other charge. The valence-band top is the perfect cell's highest level, moved by r²SCAN's step from its k-point to the true top, and the gap of 2.1 eV is HSE06's by our DFT code.", "An electron that might trap itself beside it wasn't sought. Only the nearest neighbours are listed, so longer bonds may be left out.", "The remaining notes are on the crystal's structure and ground state.", "The gap in r²SCAN is typically 20 to 30% too narrow, by our tests."], "caution": "Some of these results are doubtful; see the notes after them.", "values": {"host_band_gap_eV": 2.11, "stable_charges": [0], "transition_levels": []}, "structure": {"cell": {"a": 9.931, "b": 5.434, "c": 5.202}, "sites": [["Cd", "4a", 0.1522, 0.1009, 0], ["P", "4a", 0.0065, 0.726, 0.1489], ["P", "4a", 0.12, 0.4409, 0.3456]], "relaxed_in": "r²SCAN", "starting_structure": "a measured one from the Crystallography Open Database"}, "ground_state": {"method": "r²SCAN", "program": "our DFT code", "energy_above_hull_meV_per_atom": 0, "magnetic_order": "none"}, "notes_on_the_results": {"notes": ["Charges from +2 to −2 were calculated, in a supercell of 48 atoms whose images lie 10.9 Å apart. There, at one mean-value k-point, away from Γ, VASP relaxed 16 defect structures with PBEsol, and then, with r²SCAN, the best at each charge that the defect held. A relaxation stops, often at its first step in the second functional, once it is predicted to gain under 4 meV more in the first or 8 meV in the second, and that gain is counted. One that runs out of steps may have up to 50 meV left. The size correction (after Kumagai and Oba) uses a static permittivity of 10.4 to 11.0 by axis. Of two sites it is on the one that is lowest at a charge of 0, by 0.01 eV in PBEsol. Its other charges were started only there, and on another site its levels may differ.", "The defect is neutral at every Fermi level, with no level found in the gap. No positive state was found to be stable in the gap. No negative state was found to be stable in the gap.", "Counting from the valence-band top, the study from r²SCAN's energies, in the same gap, has no level in the gap.", "At a charge of 0, it has 2 P at 2.29 to 2.32 Å and 2 Cd at 2.62 to 2.65 Å, where P had 2 P at 2.17 to 2.21 Å and 2 Cd at 2.55 to 2.60 Å.", "Another form of this crystal is 1 meV per atom lower, so this one may be unstable to a distortion that this supercell can't hold."]}, "run_times": {"this_property": ["Our DFT code, r²SCAN single point (12 atoms, 36 k-points): 11 s on 4 vCPUs (AMD EPYC).", "Our DFT code, HSE06 single point with band energies (12 atoms, 54 k-points, bands at 8 k-points): 2.1 min on 16 vCPUs (AMD EPYC).", "Our DFT code, r²SCAN single point with band energies (12 atoms, 64 k-points, bands at 4 k-points): 14 s on 4 vCPUs (AMD EPYC).", "Our DFT code, r²SCAN DFPT Γ-point phonons, permittivity and Born charges with their ground state (12 atoms, 75 k-points, 75-point k-mesh for the density and further k-points of its own for the field's response): 48 s on 16 vCPUs (AMD EPYC).", "pydefect, finite-size charge corrections, 14 runs: 2 s each on 4 vCPUs (AMD EPYC), summing to 28 s.", "Its runs, timed or not, include those on the perfect crystal, and the semilocal search for the defect's structures."]}}